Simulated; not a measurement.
{"formula": "FeCuZn3", "space_group": "P2_1/m", "property": "altermagnetism and spin splitting", "method": {"name": "r²SCAN", "program": "dft", "known_error": "Its classing of a given order agreed with a second analysis for all 137 antiferromagnets in our tests, so it is as sure as the calculated order and structure."}, "notes": ["The remaining notes are on the crystal's structure and ground state.", "r²SCAN puts the magnetic metals Cr, Fe and Co too low in energy beside many of their compounds, so one that has been made can seem unstable, most of all where that element is among its competing phases.", "r²SCAN can give a metal moments that are too large, or that the real one lacks, and can choose the wrong order."], "structure": {"cell": {"a": 4.656, "b": 4.205, "c": 6.948, "beta": 109.1}, "sites": [["Fe", "2e", 0.034, 0.25, 0.4121], ["Cu", "2e", 0.4358, 0.25, 0.2022], ["Zn", "2e", 0.2424, 0.25, 0.7997], ["Zn", "2e", 0.6379, 0.25, 0.5999], ["Zn", "2e", 0.8405, 0.25, 0.0093]], "relaxed_in": "r²SCAN", "starting_structure": "a calculated one from the Alexandria database"}, "values": {"is_altermagnet": false, "largest_spin_moment_within_a_sphere_μB": 2.79}, "ground_state": {"method": "r²SCAN", "program": "dft", "energy_above_hull_meV_per_atom": 68, "magnetic_order": "antiferromagnetic"}, "notes_on_the_results": {"notes": ["In the calculated order, spins are parallel out to 4.21 Å, and opposed in all of the Fe–Fe pairs at 4.61 Å and in all at 4.66 Å. The real crystal's pattern can be another.", "It isn't an altermagnet, since a translation takes one spin's atoms to the other's, which makes the two spins' bands the same at every k-point. None of the orders that were searched is one."]}}